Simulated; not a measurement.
{"material": "amorphous SiO₂/largely crystalline HfO₂ with an oxide layer of 50% Ga and 50% Sc, at 3.6×10¹⁴ cations/cm²", "family": "thinner and thicker dipole layers between amorphous silica and largely crystalline hafnia", "design": {"dopant": "Sc", "codopant": "Ga", "share": 50, "cations": 4}, "added_cations_1e14_per_cm2": {"Ga": 1.81, "Sc": 1.81}, "method": "Learned potentials made this structure. NEP89 quenched the two films, and PET-MAD relaxed them, and then, with every mass set to 25 u, melted the middle of the stack at 5000 K, held it at 3200 K for 4.5 ps, cooled it to 1400 K in 9 ps and then to 100 K, and relaxed it. r²SCAN at 500 eV (PAW, Γ point, dipole correction) then relaxed it for up to 12 steps, towards 0.12 eV/Å. Atoms tagged 0 stayed where the potentials put them, and those tagged 2 moved as one body. The undoped stacks' and crystalline oxides' values were calculated beforehand in the DFT code, with the same PAW files. A threshold shift is the vacuum step of a blank, which is the same stack with a layer of HfO₂, less this stack's. The blank's layer has as many cations as this one. What HSE06 adds to the blank is taken from a blank with eight. No cell was tested for whether bonds still join the silica to the hafnia.", "check_against_measurements": "At this dose the method failed its check. With La, Al and Y, mean shifts from the blank were 0.165 V off, where predicting no shift gives 0.166, though the three came out in the measured order. From the stack with no layer, which wasn't the check's zero, they were 0.05 V off. The measured values were interpolated or scaled from other doses, and the other elements and quantities are unchecked at this one. No measured shift was compared for Ga. Measured with Sc alone, in other stacks: −0.05 V for a whole film of its oxide, with fixed charge taken out (Adachi et al., ECS Transactions 11(4), 157, 2007).", "limits": "There is no silicon channel, gate metal or fixed charge, and the layer was put at the interface by hand. The potentials have no explicit long-range electrostatics. PET-MAD's energies favour large dipoles more than r²SCAN's do, so it probably exaggerates differences between layers. The slab's free faces can set its gap. The melt's height is fixed by an assumed volume for each oxide, which the added thickness mostly repeats.", "note": "This is one small glass. Its step scatters from glass to glass by 0.6 to 1.2 V, depending on the layer, so only the mean of many is a prediction. A state's shares are as the DFT code divides it among the atoms, and another division would give other shares.", "zero_of_the_shifts": "The blank only adds HfO₂ to HfO₂, which should shift nothing, yet its vacuum step lies 0.21 ± 0.05 V from that of the stack with no layer, for an unknown cause. So the zero of these shifts is unsure by about that much, and those from the blank were mostly more negative than the measured ones. This layer's mean shift is negative from the blank and positive from the stack with no layer, so the calculation doesn't show which way it moves a threshold.", "threshold_shift_of_all_cells_V": {"mean": -0.055, "standard_error": 0.077, "cells": 127, "mean_from_the_stack_with_no_layer": 0.153}, "r2SCAN": {"vacuum_step_hafnia_less_silica_eV": -0.953, "slab_gap_eV": 4.431, "highest_filled_state_shares": {"Si": 0.02, "O": 0.95, "Hf": 0.03, "Ga": 0.0, "Sc": 0.0}, "lowest_empty_state_shares": {"Si": 0.0, "O": 0.39, "Hf": 0.6, "Ga": 0.0, "Sc": 0.01}, "threshold_shift_V": -0.058, "largest_force_left_eV_per_angstrom": 0.072, "dopants": {"Ga": {"effective_coordination_number": 3.68, "oxygen_bond_angstrom": 1.828, "share_of_its_oxygens_on_Si": 0.38, "share_of_its_oxygens_on_Hf": 0.38}, "Sc": {"effective_coordination_number": 3.59, "oxygen_bond_angstrom": 1.977, "share_of_its_oxygens_on_Si": 0.29, "share_of_its_oxygens_on_Hf": 0.43}}, "Si_O_Si_bridges": 44, "oxygens_on_one_Si": 8, "O_O_bonds": 0}, "structure_from_the_learned_potentials": {"cell_angstrom": [10.5, 10.5, 27.0], "elements": "Si O Si Si Si O O O O Si O O Si O O O O O Si O O Si O O Si Si O Si O Si O O O O Si O O Si O Si O O O Si Si O Si Si Si O Si O O O Si O O O O O O O O Si O O O O O Si O O Hf O Hf O O O O O O Hf O O O Hf Hf O Hf O O Hf Hf Hf O O Hf O Hf O O Hf Hf Hf O Hf O O O Hf O O Hf Hf Hf O O O O O O Hf O O Hf O O O O O O O O O O Hf O O Hf Hf O O O O Ga O Sc O O O Sc O Ga O", "tags": "0000100111000100000111001101100111011011100001101100001110011011110010002212121222122121222221112111211221222211221221211221112222211111121111111111111111", "positions_angstrom": [[8.664, 9.329, 6.078], [10.185, 8.838, 6.017], [7.684, 6.596, 5.931], [7.259, 2.282, 8.357], [7.401, 8.592, 11.531], [2.057, 10.131, 5.999], [5.978, 1.662, 7.563], [1.416, 6.542, 11.928], [3.571, 7.791, 12.5], [2.856, 2.458, 8.942], [9.453, 3.037, 5.084], [3.985, 9.291, 7.474], [4.941, 5.082, 6.104], [10.028, 10.236, 9.778], [10.035, 4.465, 7.333], [1.264, 8.725, 8.062], [8.048, 9.364, 7.598], [1.68, 3.224, 8.13], [7.469, 8.053, 8.397], [1.53, 0.91, 12.482], [3.643, 7.088, 9.037], [2.475, 0.454, 11.314], [6.226, 5.941, 5.588], [8.746, 0.332, 5.467], [4.299, 5.579, 9.121], [2.239, 7.079, 13.236], [8.416, 2.32, 7.241], [8.92, 0.6, 10.659], [3.833, 3.773, 9.378], [5.539, 1.998, 6.017], [4.389, 0.881, 5.747], [9.415, 5.623, 11.485], [0.056, 7.682, 10.094], [7.949, 1.35, 9.587], [3.386, 0.126, 6.788], [2.684, 1.761, 10.388], [0.679, 5.089, 9.764], [2.026, 5.938, 5.951], [7.959, 10.097, 11.539], [4.394, 8.974, 11.805], [6.804, 3.587, 9.143], [6.88, 1.986, 5.094], [7.811, 8.13, 5.329], [4.512, 8.522, 8.775], [0.859, 4.606, 8.247], [9.612, 1.47, 11.883], [0.072, 0.865, 13.156], [1.22, 8.806, 6.441], [0.277, 6.243, 10.84], [5.228, 5.578, 10.425], [9.922, 4.499, 5.704], [8.8, 5.603, 5.309], [1.813, 5.718, 7.552], [5.887, 7.891, 8.256], [8.705, 6.044, 12.892], [0.413, 1.586, 14.589], [5.948, 8.922, 12.357], [4.932, 5.23, 7.707], [3.539, 5.602, 5.486], [1.941, 9.662, 10.448], [10.024, 9.857, 13.306], [0.9, 5.006, 5.188], [4.663, 9.172, 10.209], [0.682, 9.085, 9.567], [7.635, 8.079, 10.011], [7.685, 4.999, 13.585], [4.967, 3.49, 5.793], [1.839, 7.519, 5.698], [0.037, 9.571, 16.064], [8.409, 1.913, 5.67], [7.998, 6.759, 7.545], [3.024, 1.074, 8.032], [6.212, 5.265, 20.39], [7.324, 3.515, 20.1], [2.152, 5.355, 16.047], [10.045, 0.012, 19.902], [3.401, 8.845, 17.967], [7.654, 1.766, 21.914], [7.839, 9.197, 14.798], [4.845, 1.762, 21.866], [10.044, 3.508, 19.898], [3.548, 0.012, 21.489], [8.694, 5.361, 18.079], [2.076, 0.011, 20.097], [7.325, 0.017, 20.1], [1.974, 8.681, 16.424], [0.96, 1.762, 20.379], [8.264, 3.361, 16.704], [0.962, 8.762, 20.382], [2.404, 8.763, 21.912], [2.403, 1.765, 21.905], [8.8, 3.512, 21.487], [0.962, 5.261, 20.38], [9.96, 3.732, 17.784], [0.376, 1.718, 17.873], [5.898, 1.825, 17.914], [6.213, 8.766, 20.388], [5.719, 3.08, 12.159], [9.914, 6.992, 17.808], [0.675, 3.827, 16.22], [4.796, 0.015, 19.906], [7.226, 8.747, 16.739], [4.536, 7.069, 17.769], [8.799, 0.014, 21.489], [7.656, 5.263, 21.916], [1.734, 1.967, 16.143], [10.098, 1.763, 21.858], [4.846, 5.264, 21.865], [2.074, 7.012, 20.098], [6.21, 1.765, 20.389], [5.895, 8.823, 18.299], [5.971, 5.206, 18.241], [3.548, 7.011, 21.49], [3.546, 3.512, 21.489], [9.857, 10.304, 17.809], [10.043, 7.011, 19.898], [4.846, 8.762, 21.862], [5.571, 10.067, 15.997], [2.403, 5.262, 21.911], [8.528, 7.093, 16.212], [3.323, 1.852, 17.85], [8.802, 7.013, 21.49], [7.656, 8.769, 21.916], [8.114, 0.335, 17.04], [7.231, 5.352, 16.666], [6.03, 7.043, 16.408], [4.795, 7.013, 19.905], [10.098, 5.26, 21.855], [4.795, 3.512, 19.906], [2.075, 3.514, 20.094], [10.098, 8.758, 21.858], [0.711, 6.932, 16.261], [0.789, 8.732, 18.263], [3.45, 5.24, 17.718], [2.521, 5.758, 14.127], [9.85, 8.361, 14.564], [0.709, 5.309, 18.306], [7.324, 7.016, 20.105], [4.38, 0.085, 17.653], [4.511, 3.519, 17.527], [5.81, 4.013, 15.891], [8.689, 8.663, 18.182], [3.137, 3.411, 15.871], [9.868, 6.495, 13.888], [7.211, 1.855, 16.544], [1.546, 8.244, 14.174], [6.404, 10.322, 14.204], [8.001, 7.5, 12.528], [6.86, 1.698, 14.692], [3.809, 10.449, 12.138], [6.389, 3.52, 13.898], [3.275, 7.164, 16.172], [5.708, 3.82, 10.561], [2.696, 0.094, 16.159]]}, "structure_after_r2SCAN": {"cell_angstrom": [10.5, 10.5, 27.0], "elements": "Si O Si Si Si O O O O Si O O Si O O O O O Si O O Si O O Si Si O Si O Si O O O O Si O O Si O Si O O O Si Si O Si Si Si O Si O O O Si O O O O O O O O Si O O O O O Si O O Hf O Hf O O O O O O Hf O O O Hf Hf O Hf O O Hf Hf Hf O O Hf O Hf O O Hf Hf Hf O Hf O O O Hf O O Hf Hf Hf O O O O O O Hf O O Hf O O O O O O O O O O Hf O O Hf Hf O O O O Ga O Sc O O O Sc O Ga O", "tags": "0000100111000100000111001101100111011011100001101100001110011011110010002212121222122121222221112111211221222211221221211221112222211111121111111111111111", "positions_angstrom": [[8.664, 9.329, 6.078], [10.185, 8.838, 6.017], [7.684, 6.596, 5.931], [7.259, 2.282, 8.357], [7.462, 8.675, 11.499], [2.057, 10.131, 5.999], [5.978, 1.662, 7.563], [1.424, 6.597, 11.689], [3.641, 7.727, 12.272], [2.876, 2.465, 8.925], [9.453, 3.037, 5.084], [3.985, 9.291, 7.474], [4.941, 5.082, 6.104], [10.008, 10.277, 9.708], [10.035, 4.465, 7.333], [1.264, 8.725, 8.062], [8.048, 9.364, 7.598], [1.68, 3.224, 8.13], [7.469, 8.053, 8.397], [1.59, 1.104, 12.394], [3.636, 7.112, 9.05], [2.52, 0.472, 11.3], [6.226, 5.941, 5.588], [8.746, 0.332, 5.467], [4.302, 5.611, 9.112], [2.253, 7.136, 12.979], [8.416, 2.32, 7.241], [8.929, 0.66, 10.59], [3.822, 3.809, 9.348], [5.539, 1.998, 6.017], [4.389, 0.881, 5.747], [9.314, 5.676, 11.362], [-0.047, 7.724, 10.002], [7.91, 1.353, 9.547], [3.386, 0.126, 6.788], [2.859, 1.743, 10.362], [0.615, 5.075, 9.737], [2.026, 5.938, 5.951], [7.904, 10.217, 11.478], [4.436, 8.974, 11.718], [6.828, 3.627, 9.078], [6.88, 1.986, 5.094], [7.811, 8.13, 5.329], [4.512, 8.522, 8.775], [0.859, 4.606, 8.247], [9.628, 1.628, 11.708], [0.084, 1.005, 12.965], [1.22, 8.806, 6.441], [0.198, 6.282, 10.729], [5.248, 5.59, 10.396], [9.922, 4.499, 5.704], [8.8, 5.603, 5.309], [1.813, 5.718, 7.552], [5.887, 7.891, 8.256], [8.77, 6.136, 12.821], [0.3, 1.745, 14.388], [5.985, 8.888, 12.254], [4.932, 5.23, 7.707], [3.539, 5.602, 5.486], [1.905, 9.696, 10.455], [10.118, 9.968, 12.921], [0.9, 5.006, 5.188], [4.664, 9.292, 10.14], [0.66, 9.118, 9.548], [7.656, 8.094, 10.008], [7.642, 5.266, 13.593], [4.967, 3.49, 5.793], [1.839, 7.519, 5.698], [0.033, 9.761, 15.621], [8.409, 1.913, 5.67], [7.998, 6.759, 7.545], [3.024, 1.074, 8.032], [6.235, 5.549, 19.922], [7.347, 3.799, 19.631], [2.118, 5.576, 15.792], [10.068, 0.297, 19.434], [3.421, 9.099, 17.529], [7.678, 2.05, 21.445], [7.862, 9.566, 14.386], [4.869, 2.046, 21.397], [10.067, 3.792, 19.429], [3.571, 0.296, 21.02], [8.717, 5.664, 17.542], [2.099, 0.296, 19.628], [7.349, 0.301, 19.632], [2.01, 8.935, 15.985], [0.984, 2.046, 19.91], [8.253, 3.622, 16.293], [0.985, 9.046, 19.913], [2.427, 9.047, 21.443], [2.426, 2.049, 21.436], [8.823, 3.796, 21.018], [0.985, 5.545, 19.912], [9.948, 4.002, 17.332], [0.412, 1.988, 17.487], [5.917, 2.094, 17.528], [6.236, 9.05, 19.92], [5.646, 3.012, 11.989], [9.914, 7.299, 17.361], [0.663, 4.046, 15.788], [4.819, 0.299, 19.437], [7.246, 9.056, 16.284], [4.583, 7.333, 17.314], [8.822, 0.299, 21.02], [7.68, 5.548, 21.447], [1.772, 2.215, 15.808], [10.121, 2.047, 21.39], [4.87, 5.548, 21.396], [2.098, 7.296, 19.629], [6.233, 2.05, 19.921], [5.906, 9.112, 17.833], [6.012, 5.511, 17.773], [3.572, 7.296, 21.021], [3.569, 3.796, 21.02], [9.895, 10.579, 17.344], [10.066, 7.295, 19.43], [4.869, 9.046, 21.393], [5.574, 10.364, 15.564], [2.426, 5.546, 21.442], [8.556, 7.438, 15.717], [3.328, 2.09, 17.472], [8.825, 7.297, 21.021], [7.679, 9.053, 21.447], [8.135, 0.62, 16.649], [7.246, 5.638, 16.146], [6.065, 7.334, 15.934], [4.818, 7.297, 19.437], [10.121, 5.545, 21.386], [4.818, 3.797, 19.438], [2.098, 3.798, 19.625], [10.121, 9.042, 21.389], [0.727, 7.216, 15.86], [0.816, 9.024, 17.816], [3.474, 5.514, 17.381], [2.521, 5.832, 13.865], [9.863, 8.473, 14.198], [0.738, 5.579, 17.819], [7.347, 7.3, 19.637], [4.394, 0.332, 17.232], [4.52, 3.786, 17.17], [5.769, 4.259, 15.528], [8.704, 8.955, 17.732], [3.142, 3.672, 15.552], [10.032, 6.497, 13.701], [7.225, 2.117, 16.181], [1.586, 8.393, 13.79], [6.414, 10.639, 13.781], [8.227, 7.698, 12.526], [6.89, 1.975, 14.352], [3.825, 10.414, 12.158], [6.315, 3.726, 13.638], [3.289, 7.392, 15.764], [5.642, 3.8, 10.424], [2.713, 0.353, 15.731]]}, "run_times": ["melt and quench of 2 cells with the learned potential PET-MAD, 64 runs (154 atoms): 1,962 to 5,348 s each on 4 vCPUs (AMD EPYC, Intel Xeon).", "r²SCAN relaxation, 128 runs (154 atoms): 89 to 797 s each on 16 vCPUs (AMD EPYC, Intel Xeon).", "HSE06 single point, 4 runs (154 atoms): 390 to 873 s each on 16 vCPUs (AMD EPYC, Intel Xeon)."]}